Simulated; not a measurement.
{"formula": "Cs2NaRhI6", "space_group": "Fm-3m", "property": "electric field gradients and quadrupole couplings", "method": {"name": "r²SCAN+rVV10", "program": "dft", "known_error": "In our tests on 74 crystals, 83 quadrupole couplings of various elements lay typically 10% from the measured ones, and within 25% four times in five, though small ones can be far off."}, "notes": ["The gradients are for atoms at rest. Vzz is the tensor's principal value of largest size. A coupling is the size of eQVzz/h, for the isotope's tabulated quadrupole moment Q (Stone, IAEA, INDC(NDS)-0833, 2021).", "Spin–orbit coupling is left out, which can move the gradients at and beside I. In our tests it moved some heavy elements' by next to nothing, and Bi's in Bi₂Se₃ by over half.", "The remaining notes are on the crystal's structure and ground state.", "With spin–orbit coupling a gap in r²SCAN+rVV10 is usually too narrow, so it needn't be nearer the real one than the gap without."], "caution": "The crystal's structure or ground state is in some doubt; see the notes after the results.", "structure": {"cell": {"a": 11.565}, "sites": [["Cs", "8c", 0.25, 0.25, 0.25], ["Na", "4a", 0, 0, 0], ["Rh", "4b", 0.5, 0.5, 0.5], ["I", "24e", 0.2673, 0, 0]], "relaxed_in": "r²SCAN+rVV10", "starting_structure": "a calculated one from the Alexandria database"}, "values": {"sites": {"Cs": {"Vzz_1e21_V_per_m2": 0.0}, "Na": {"Vzz_1e21_V_per_m2": 0.0}, "Rh": {"Vzz_1e21_V_per_m2": 0.0}, "I": {"Vzz_1e21_V_per_m2": 60.3, "asymmetry": 0.0, "Vzz_axis": "along ⟨100⟩ (towards a neighbouring Rh)", "isotope": "127I", "quadrupole_coupling_size_MHz": 1003, "highest_NQR_line_MHz": 301}}}, "ground_state": {"method": "r²SCAN+rVV10", "program": "dft", "energy_above_hull_meV_per_atom": 50, "magnetic_order": "none"}, "notes_on_the_results": {"notes": ["Among the atoms of I, Vzz lies along 3 different directions.", "By Löwdin's projections, I's p orbital along the axis of Vzz holds 1.54 electrons, and the two across it 1.88 each on average. These counts move charge from anions to cations, so they compare only between sites with like neighbours, and to about 0.03 electron. In our tests such counts followed large changes of a gradient, but not always those of about 10%.", "The remaining notes are on the crystal's structure and ground state.", "In our tests on compounds of Rh, Ir, Pd, Pt or Au with oxygen or a halogen, so narrow a gap in r²SCAN+rVV10 was typically 45 to 65% narrower than HSE06's, which may itself be too wide."]}, "run_times": {"this_property": ["r²SCAN+rVV10 single point with electric field gradients (10 atoms, 5×5×5 k-mesh): 19 s on 4 vCPUs (Intel Xeon).", "r²SCAN+rVV10 single point (10 atoms, 5×5×5 k-mesh): 46 s on 4 vCPUs (Intel Xeon).", "Together these used 4.3 vCPU-minutes."]}}